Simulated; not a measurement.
{"formula": "GdS2", "space_group": "P2_1/c", "property": "lattice thermal conductivity", "of": {"temperature_K": 300}, "method": {"name": "the phonons' Boltzmann equation with three-phonon, four-phonon and isotope scattering but none by spins, and wave-like tunnelling between branches, on forces from r²SCAN", "program": "The DFT code, phono3py 4.13 and FourPhonon 1.3, with our own scripts for the force constants", "known_error": "In our test of r²SCAN near 300 K on 44 crystals that are bonded in three dimensions, it lay typically 13% above single crystals' measured values and 50% above polycrystals', and one in ten was off by a factor of 2. None of those was a metal or a magnet, or held hydrogen."}, "notes": ["The conductivity is a mean over directions, for the perfect lattice as it is at 0 K, whether or not that survives to this temperature.", "The force constants were fitted to the forces in 118 randomly displaced supercells, with Born charges found by perturbation theory with PBEsol, on the crystal as relaxed in that.", "The forces are those of the antiferromagnetic state that was calculated, at 0 K. Heat that the spins carry is left out, and so is their scattering of phonons. That scattering would lower the lattice's part, above all where the spins are disordered. In our test at 300 K, MnF₂, MnO and MnTe, and NiO and Fe₂O₃ with a U, came out at 0.7 to 1.4 times their measured conductivities, but Cr₂O₃ at 3.4 times.", "The strongest bonds set the cubic forces' share, which says little of a loosely held atom.", "The carriers' medians are weighted by the heat that each mode carries, and that of the free path needn't be the product of the other two. These medians follow whichever modes still carry the heat, so more scattering can raise them.", "Branches are counted from the lowest at each wavevector.", "The phonons' mesh has 735 wavevectors, and a listed mode's share of the heat is that of all its equivalent wavevectors together. The modes nearest Γ also stand for the longer waves that the mesh misses, so their shares, and those of the lowest frequencies, depend on the mesh.", "Tunnelling between branches is in the conductivity, and is left out of the shares of the heat and of the medians.", "An element's sites are numbered in the order in which the structure lists them.", "The heat capacity and the diffusivity too are the vibrations' alone.", "Wavevectors q are in the reciprocal axes of the conventional cell.", "The remaining notes are on the crystal's structure and ground state.", "r²SCAN can choose the wrong magnetic order, or give one to a crystal that really has none."], "structure": {"cell": {"a": 7.956, "b": 3.952, "c": 7.915, "beta": 90.15}, "sites": [["Gd", "4e", 0.2243, 0.2112, 0.3706], ["S", "4e", 0.1321, 0.7377, 0.1257], ["S", "4e", 0.4967, 0.6584, 0.3906]], "relaxed_in": "r²SCAN", "starting_structure": "a calculated one from the Materials Project"}, "values": {"conductivity_W_per_m_K": 2.8, "conductivity_by_axis_W_per_m_K": {"a": 2.7, "b": 3.0, "c": 2.8}, "principal_conductivities_W_per_m_K": [2.6, 2.9, 3.0], "isotopically_pure_conductivity_W_per_m_K": 2.9, "conductivity_in_100_nm_grains_W_per_m_K": 2.1, "conductivity_by_axis_within_one_100_nm_grain_W_per_m_K": {"a": 1.8, "b": 2.3, "c": 2.1}, "frequency_below_which_heat_is_carried_in_100_nm_grains_cm-1": {"50%": 65, "90%": 155}, "percent_of_heat_by_the_lowest_three_branches_in_100_nm_grains": 54, "lattice_thermal_diffusivity_mm2_per_s": 1.5, "isochoric_heat_capacity_MJ_per_m3_K": 1.84, "heat_carriers": {"median_free_path_nm": 20, "median_speed_km_per_s": 2.4, "median_lifetime_ps": 8.5, "percent_of_heat_capacity_that_carries_half_the_heat": 1.0}, "frequency_below_which_heat_is_carried_cm-1": {"50%": 50, "90%": 131}, "percent_of_heat_by_frequency_cm-1": {"0 to 25": 13, "25 to 50": 37, "50 to 75": 17, "75 to 100": 11, "100 to 125": 9, "125 to 150": 4, "150 to 175": 1, "175 to 200": 1, "200 to 225": 1, "over 225": 4}, "percent_of_heat_by_branch": {"1": 21, "2": 21, "3": 24, "4": 3, "5": 2, "6": 1, "7 to 36": 28}, "modes_that_carry_the_most_heat": [{"branch": 3, "at": "q = (1/7, 0, 0)", "equivalent_wavevectors": 2, "frequency_cm-1": 32, "speed_km_per_s": 5.2, "lifetime_ps": 58, "percent_of_heat": 4.9}, {"branch": 3, "at": "q = (0, 1/15, 0)", "equivalent_wavevectors": 2, "frequency_cm-1": 27, "speed_km_per_s": 4.7, "lifetime_ps": 45, "percent_of_heat": 2.9}, {"branch": 3, "at": "q = (0, 0, 1/7)", "equivalent_wavevectors": 2, "frequency_cm-1": 29, "speed_km_per_s": 4.7, "lifetime_ps": 36, "percent_of_heat": 2.6}, {"branch": 2, "at": "q = (0, 1/15, 1/7)", "equivalent_wavevectors": 4, "frequency_cm-1": 22, "speed_km_per_s": 2.6, "lifetime_ps": 64, "percent_of_heat": 2.4}, {"branch": 3, "at": "q = (1/7, 1/15, 0)", "equivalent_wavevectors": 4, "frequency_cm-1": 40, "speed_km_per_s": 4.7, "lifetime_ps": 20, "percent_of_heat": 2.4}, {"branch": 3, "at": "q = (1/7, 0, 1/7)", "equivalent_wavevectors": 2, "frequency_cm-1": 42, "speed_km_per_s": 4.7, "lifetime_ps": 26, "percent_of_heat": 1.6}, {"branch": 1, "at": "q = (0, 0, 1/7)", "equivalent_wavevectors": 2, "frequency_cm-1": 15, "speed_km_per_s": 2.5, "lifetime_ps": 67, "percent_of_heat": 1.4}, {"branch": 1, "at": "q = (1/7, 1/15, 0)", "equivalent_wavevectors": 4, "frequency_cm-1": 22, "speed_km_per_s": 2.8, "lifetime_ps": 32, "percent_of_heat": 1.3}], "heat_capacity_weighted_anharmonic_linewidth_percent_of_frequency": 1.9, "cubic_forces_at_classical_thermal_displacements_percent_of_harmonic": 16, "four_phonon_percent_of_heat_carrying_phonons_scattering": 5, "tunnelling_percent_of_conductivity": 6}, "ground_state": {"method": "r²SCAN", "program": "dft", "energy_above_hull_meV_per_atom": 5, "magnetic_order": "antiferromagnetic"}, "notes_on_the_results": {"notes": ["The direction of the lowest principal value lies 33° from a.", "The conductivity would be 5% higher without four-phonon scattering, and unchanged in the relaxation-time approximation.", "Our own correction for the longest sound waves, which phono3py's mesh samples poorly, gives 12% of the conductivity.", "The grains' walls are taken to scatter every phonon. The conductivity in grains includes 0.16 W/(m K) of tunnelling, which was calculated again with the walls' scattering added to the modes' widths. The values by axis within one grain include tunnelling.", "Tunnelling isn't calculated again for the mean values without four-phonon scattering and with one isotope of each element, but is held at 0.16 W/(m K).", "By the fitted force constants, the lowest optical mode at Γ is 66 cm⁻¹, moving the atoms mostly along c, with 96% of its kinetic energy on Gd; and the lowest mode of the waves that double the cell, at q = (1/2, 0, 0), is 45 cm⁻¹, moving the atoms mostly along c, with 85% of its kinetic energy on Gd and 15% on S (15% on S1). A mode can be low because its atoms are heavy, so these shares needn't show which atom is held most loosely.", "A separate calculation of its harmonic spectrum, by frozen waves, found no imaginary mode at its own wavevectors.", "The remaining notes are on the crystal's structure and ground state.", "At its size, the gap in r²SCAN is typically 20 to 40% too narrow, by our tests, and can be under half the real one."]}, "run_times": {"this_property": ["Drawing of randomly displaced supercells: 1 s on 4 vCPUs (AMD EPYC).", "r²SCAN single point, 39 runs (spin-polarised): from 12 s (36 atoms, 2×2×2 k-mesh) to 2.1 min (60 atoms, 2×2×2 k-mesh) on 16 vCPUs, summing to 25 min.", "r²SCAN single point, 13 runs (60 atoms, spin-polarised): from 3 s (2×2×2 k-mesh) to 4 s (10 k-points) on one H100 GPU, summing to 47 s.", "r²SCAN single point, 70 runs (spin-polarised): from 34 s (36 atoms, 2×2×2 k-mesh) to 7.0 min (60 atoms, 2×2×2 k-mesh) on 4 vCPUs, summing to 2.0 h.", "PBEsol single point, 3 runs (12 atoms, spin-polarised): from 19 s (40 k-points) to 61 s (160 k-points) on 4 vCPUs, summing to 1.7 min.", "PBEsol relaxation (12 atoms, 72 k-points, spin-polarised, 7 steps): 55 s on 4 vCPUs (Intel Xeon 6975P-C).", "PBEsol single point with band energies, 4 runs (12 atoms, 160 k-points, spin-polarised): from 32 s (bands at 12 k-points) to 2.3 min (bands at 167 k-points) on 4 vCPUs (Intel Xeon), summing to 4.9 min.", "PBEsol DFPT permittivity and Born charges with their ground state (12 atoms, 90 k-points, 360-point k-mesh for the field's response in a reduced basis, 1,440-point k-mesh for the sum of the electric susceptibility, spin-polarised): 11 min on 16 vCPUs (Intel Xeon).", "phono3py and FourPhonon, phonon Boltzmann transport with three-phonon scattering and randomly sampled four-phonon processes, after a fit of force constants to given forces (12 atoms, 735 three-phonon q-points): 4.6 min on 16 vCPUs (AMD EPYC).", "Together these used 19 vCPU-hours and 47 s of an H100."]}}